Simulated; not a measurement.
{"formula": "La3YIr8", "space_group": "R3m", "property": "optical response and colour of a metal", "method": {"name": "r²SCAN", "program": "dft", "known_error": "In our tests on 21 metals, its reflectance near 633 nm missed the measured one by 4 percentage points in the median, but by 19 to 28 in copper, TiN and AuAl₂, and in an earlier test by 38 in VN."}, "notes": ["The spectrum is that of independent particles, without local fields or spin–orbit coupling. The free electrons' damping isn't calculated, but taken as 0.1 eV. The transitions between bands are smeared by 0.1 eV, and their lifetimes, which would smooth peaks and dips, are left out.", "A reflectance is a flat surface's at normal incidence, and the colour is that of its mirror reflection in daylight. They and ε are means over polarisations. The film is free-standing and has that mean ε, and the sunlight is AM1.5G. The sphere is far smaller than the wavelength, and a value for a range is a mean over photon energy.", "r²SCAN misplaces the f levels of La, so the transitions from or to them are unreliable.", "The lowest plasmon is taken as the first energy at which ε₁ rises through zero with an ε₂ under 2, or under 5 if that zero is sharp. The strongest peak of energy loss can lie far higher. Over 8 eV ε₁ often grazes zero, so the plasmon can be many eV wide, and another zero could have counted. Its energy hasn't been tested against measurement."], "caution": "The crystal's structure or ground state is in some doubt; see the notes after the results.", "values": {"unscreened_plasma_energy_of_free_electrons_eV": 2.43, "polarisation_of_plasmon_and_onset": "none, as they are those of the mean ε", "lowest_plasmon_eV": 12.69, "interband_onset_eV": null, "reflectance_percent": {"450 nm": 56, "550 nm": 61, "633 nm": 72, "650 nm": 72}, "permittivity_at_633_nm": {"ε1": -17, "ε2": 31}, "interband_ε2": {"0.5 eV": 89, "0.75 eV": 70, "1 eV": 58, "1.25 eV": 57, "1.5 eV": 54, "2 eV": 27, "3 eV": 16, "5 eV": 9.2}, "plasmonic_quality_−ε1/ε2_at_633_nm": 0.56, "colour_CIELAB": {"L*": 84, "a*": 3, "b*": 6, "C*": 7}, "sunlight_absorbed_by_an_opaque_piece_percent": 35, "daylight_through_a_10_nm_film_percent": 18, "width_of_hyperbolic_range_eV": 0.0, "absorption_of_a_small_sphere_in_water_um2_per_um3": {"400 to 700 nm": 13, "700 to 1350 nm": 2.6}, "mean_interband_ε2_from_800_to_2500_nm": 63}, "structure": {"cell": {"a": 5.419, "c": 26.556}, "sites": [["La", "3a", 0, 0, 0], ["La", "3a", 0, 0, 0.125], ["La", "3a", 0, 0, 0.4999], ["Y", "3a", 0, 0, 0.625], ["Ir", "3a", 0, 0, 0.3122], ["Ir", "3a", 0, 0, 0.8124], ["Ir", "9b", 0.1663, 0.8337, 0.8971], ["Ir", "9b", 0.1673, 0.8327, 0.3945]], "relaxed_in": "r²SCAN", "starting_structure": "a calculated one from the Alexandria database"}, "ground_state": {"method": "r²SCAN", "program": "dft", "energy_above_hull_meV_per_atom": 15, "magnetic_order": "none"}, "notes_on_the_results": {"notes": ["The free electrons' plasma energy is 2.43 eV (2.5 across c and 2.4 along c). The mean ε₁ first rises through zero at 0.16 eV, but with an ε₂ of 217 that is too damped to count as a plasmon. The lowest zero that is sharp, or has little loss, is the plasmon at 12.69 eV.", "The mean ε₂ of the transitions between bands is already over 1 at 0.3 eV, the lowest energy that is looked at, so no onset is given. A clear window, in which it stays under 1 just above the plasmon, is looked for only where the plasmon lies under 5 eV.", "The absorption of a small sphere of it in water has no strong, clear peak between 0.5 and 5 eV, but rises to 57 μm² per μm³ by 5 eV. The sphere's plasmon needs ε₁ near −3.5 and a small ε₂.", "The remaining notes are on the crystal's structure and ground state.", "Spin–orbit coupling takes the ground state's density of states at the Fermi level from 0.35 to 0.59 per eV per atom. So large a change may come from a sharp peak, and is then unreliable."]}, "run_times": {"this_property": ["r²SCAN single point with independent-particle optics (12 atoms, 256 k-points, 238 bands, k·p interpolation between the k-points): 3.0 min on 4 vCPUs (AMD EPYC)."]}}